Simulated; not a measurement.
{"formula": "RhV2Te6", "space_group": "C2/m", "property": "band gap", "method": {"name": "HSE06, without phonons or spin–orbit coupling", "program": "dft", "known_error": "In our tests HSE06 left no gap in two magnets that are measured to have one of about 1 eV or more."}, "notes": ["The calculation keeps the crystal's symmetry, so it could miss a gap that needs orbitals or charges to order, or atoms to pair.", "The remaining notes are on the crystal's structure and ground state.", "r²SCAN+rVV10 can give a metal moments that are too large, or that the real one lacks, and can choose the wrong order."], "structure": {"cell": {"a": 14.173, "b": 3.801, "c": 9.061, "beta": 109.62}, "sites": [["Rh", "2a", 0, 0, 0], ["V", "4i", 0.3598, 0, 0.7072], ["Te", "4i", 0.01, 0, 0.3059], ["Te", "4i", 0.2868, 0, 0.3757], ["Te", "4i", 0.363, 0, 0.9917]], "relaxed_in": "r²SCAN+rVV10", "starting_structure": "a calculated one from the Open Quantum Materials Database"}, "values": {"band_gap_eV": 0.0}, "ground_state": {"method": "r²SCAN+rVV10", "program": "dft", "energy_above_hull_meV_per_atom": 107, "band_gap_eV": 0.0, "band_gap_with_spin_orbit_eV": 0.0, "magnetic_order": "antiferromagnetic"}, "run_times": {"this_property": ["HSE06 single point with band energies, 2 runs (18 atoms, 30 k-points, bands at 11 k-points, spin-polarised): 1.8 to 2.5 min each on 32 vCPUs (AMD EPYC).", "PBEsol+U single point, 5 runs (18 atoms, 6 k-points, spin-polarised): 9 to 40 s each on 4 vCPUs (AMD EPYC), summing to 1.9 min.", "PBEsol+U search for the lowest filling of the orbitals (18 atoms, 6 k-points, spin-polarised, light settings): 5.4 min on 4 vCPUs (AMD EPYC).", "Together these used 2.8 vCPU-hours."]}}